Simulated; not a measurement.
{"formula": "CrTa2F12", "space_group": "P-1", "property": "phonon spectrum", "method": {"name": "harmonic phonons by finite displacements in r²SCAN+U+rVV10", "program": "The DFT code for the forces and phonopy 4.13 for the interpolation, with our own scripts for the force constants and sums", "known_error": "In our tests of r²SCAN on magnetic insulators, mostly with a U, the highest optical frequency at Γ, without any longitudinal shift, was typically 1% from the measured one and at worst 35% (17 crystals), and the entropy, which lacks the spins' part, up to 22% too low (4)."}, "notes": ["The force constants are from frozen waves at 8 distinct wavevectors, on a superlattice that is at least 9 Å across.", "The LO–TO splitting is from Born charges and ε∞ found by perturbation theory with PBEsol+U, on the crystal as relaxed in PBEsol+U, with a U of 2.8 eV on Cr, so the longitudinal modes and the highest frequency are less sure than the rest.", "The optical frequencies at Γ are without the shift of the longitudinal modes.", "The sums over the modes are given whether or not the crystal survives to each temperature, and leave out anharmonicity, thermal expansion and the spins' part.", "An instability between the calculated wavevectors could be missed, as could a weak one to a uniform strain.", "The Debye temperature is that of a Debye spectrum with the same mean frequency, and can lie far from the usual one, which rests on the sound waves.", "The dispersion's lines are in the reciprocal axes of the conventional cell, and run from Γ up to the wave that doubles the primitive cell. A point with * is interpolated, which is least sure for the lowest branches, and can make a real mode imaginary. At ζ = 0 the longitudinal modes have their shift for that direction. On a superlattice under 10 Å across, a low mode with * can be off by half or more, as one was in our test of HfVGe. Here the interpolation may well make the lowest modes too soft.", "Wavevectors q are in the reciprocal axes of the conventional cell.", "The values leave out spin–orbit coupling.", "The remaining notes are on the crystal's structure and ground state.", "In our tests on five chlorides and bromides, the gap in r²SCAN with a U was up to 1.5 eV too narrow. We have tested no fluoride, whose gap may be several eV too narrow.", "r²SCAN+U+rVV10 can choose the wrong magnetic order, or give one to a crystal that really has none."], "caution": "Some of these results are doubtful; see the notes after them.", "structure": {"cell": {"a": 4.976, "b": 5.408, "c": 8.774, "alpha": 75.84, "beta": 87.84, "gamma": 63.07}, "sites": [["Cr", "1a", 0, 0, 0], ["Ta", "2i", 0.2239, 0.5175, 0.7232], ["F", "2i", 0.1891, 0.2595, 0.9237], ["F", "2i", 0.191, 0.2542, 0.2793], ["F", "2i", 0.1922, 0.2688, 0.6215], ["F", "2i", 0.2532, 0.7405, 0.8675], ["F", "2i", 0.2884, 0.746, 0.5475], ["F", "2i", 0.3514, 0.7116, 0.2144]], "relaxed_in": "r²SCAN+U+rVV10 (U = 1 eV on Cr)", "starting_structure": "a guess, made by putting other elements into another crystal's structure, and relaxing or resizing it with learned potentials"}, "values": {"has_imaginary_modes": false, "highest_frequency_cm-1": 740, "optical_frequencies_at_gamma_cm-1": [56, 62, 76, 84, 91, 106, 111, 119, 131, 132, 154, 155, 165, 167, 179, 187, 189, 197, 205, 207, 243, 249, 251, 271, 283, 289, 307, 316, 348, 363, 438, 502, 518, 524, 570, 617, 658, 662, 676, 677, 727, 733], "highest_longitudinal_frequency_at_gamma_cm-1": 739, "frequencies_at_zone_boundary_cm-1": {"q = (0, 0, 1/2)": [26, 30, 42, 46, 50, 53, 87, 106, 108, 117, 117, 124, 129, 148, 158, 161, 169, 184, 189, 190, 199, 220, 230, 242, 246, 255, 278, 283, 290, 307, 316, 353, 362, 438, 502, 518, 536, 616, 621, 663, 665, 678, 685, 734, 740], "q = (1/2, 0, 1/2)": [36, 44, 52, 58, 64, 73, 75, 93, 95, 102, 105, 127, 135, 153, 153, 172, 174, 176, 182, 208, 216, 223, 227, 236, 246, 252, 268, 271, 279, 295, 315, 352, 384, 438, 502, 520, 563, 600, 605, 667, 668, 676, 697, 725, 731], "q = (1/2, 0, 0)": [38, 47, 57, 61, 67, 68, 74, 84, 94, 106, 108, 122, 129, 151, 160, 171, 174, 180, 183, 205, 217, 220, 226, 238, 254, 257, 262, 268, 277, 298, 313, 352, 384, 438, 502, 522, 572, 586, 611, 668, 669, 677, 694, 727, 727], "q = (0, 1/2, 1/2)": [42, 50, 55, 58, 66, 80, 90, 104, 105, 106, 122, 134, 135, 148, 156, 161, 170, 179, 194, 195, 214, 217, 225, 236, 240, 245, 270, 276, 284, 296, 311, 361, 379, 480, 502, 520, 546, 576, 610, 660, 674, 682, 712, 723, 729], "q = (0, 1/2, 0)": [47, 50, 54, 57, 68, 73, 92, 104, 107, 112, 122, 125, 142, 144, 153, 162, 167, 179, 197, 198, 209, 215, 220, 233, 242, 259, 266, 269, 289, 295, 312, 361, 379, 469, 502, 528, 538, 582, 610, 659, 673, 680, 714, 727, 727], "q = (1/2, 1/2, 0)": [48, 53, 56, 62, 70, 72, 85, 97, 102, 114, 116, 122, 135, 153, 166, 168, 175, 176, 185, 197, 207, 211, 227, 235, 241, 255, 271, 272, 284, 293, 315, 362, 379, 478, 502, 521, 536, 584, 609, 659, 660, 700, 703, 724, 727], "q = (1/2, 1/2, 1/2)": [51, 52, 59, 66, 66, 77, 90, 90, 97, 112, 117, 131, 134, 151, 153, 172, 177, 177, 185, 193, 204, 218, 228, 238, 251, 253, 259, 268, 290, 295, 316, 362, 379, 476, 503, 523, 534, 580, 612, 659, 660, 699, 701, 725, 726]}, "dispersion_cm-1": {"(ζ, 0, 0)": {"ζ = 0": [0, 0, 0, 56, 62, 76, 85, 91, 106, 111, 119, 132, 132, 155, 155, 167, 169, 186, 189, 191, 201, 207, 212, 243, 249, 251, 273, 285, 289, 307, 316, 349, 370, 438, 503, 518, 542, 614, 617, 662, 673, 677, 701, 728, 733], "ζ = 1/4*": [16, 24, 40, 53, 64, 72, 82, 91, 93, 100, 112, 128, 144, 150, 160, 168, 172, 178, 185, 202, 204, 210, 218, 240, 250, 258, 268, 278, 285, 301, 314, 351, 378, 438, 502, 520, 555, 602, 617, 664, 670, 677, 699, 729, 731], "ζ = 1/2": [38, 47, 57, 61, 67, 68, 74, 84, 94, 106, 108, 122, 129, 151, 160, 171, 174, 180, 183, 205, 217, 220, 226, 238, 254, 257, 262, 268, 277, 298, 313, 352, 384, 438, 502, 522, 572, 586, 611, 668, 669, 677, 694, 727, 727]}, "(0, ζ, 0)": {"ζ = 0": [0, 0, 0, 56, 62, 76, 84, 91, 106, 112, 119, 132, 132, 155, 155, 167, 168, 179, 189, 191, 205, 207, 222, 243, 250, 251, 276, 286, 289, 307, 316, 348, 363, 438, 517, 518, 548, 600, 617, 662, 664, 677, 714, 730, 733], "ζ = 1/4*": [29, 34, 52, 57, 62, 71, 89, 98, 103, 109, 121, 134, 140, 145, 154, 162, 168, 184, 188, 201, 206, 208, 227, 232, 243, 258, 269, 278, 289, 302, 314, 357, 369, 453, 508, 524, 543, 590, 614, 660, 670, 677, 715, 728, 731], "ζ = 1/2": [47, 50, 54, 57, 68, 73, 92, 104, 107, 112, 122, 125, 142, 144, 153, 162, 167, 179, 197, 198, 209, 215, 220, 233, 242, 259, 266, 269, 289, 295, 312, 361, 379, 469, 502, 528, 538, 582, 610, 659, 673, 680, 714, 727, 727]}, "(0, 0, ζ)": {"ζ = 0": [0, 0, 0, 56, 62, 76, 84, 91, 106, 111, 119, 131, 132, 155, 156, 165, 167, 184, 187, 189, 199, 207, 239, 243, 250, 251, 275, 283, 289, 307, 316, 351, 363, 438, 502, 518, 536, 617, 626, 662, 667, 677, 685, 733, 739], "ζ = 1/4*": [16, 18, 25, 53, 57, 65, 88, 97, 107, 111, 121, 128, 130, 150, 157, 163, 168, 183, 188, 193, 197, 213, 236, 241, 249, 254, 276, 283, 289, 307, 316, 352, 363, 438, 502, 518, 536, 616, 624, 662, 666, 677, 685, 734, 739], "ζ = 1/2": [26, 30, 42, 46, 50, 53, 87, 106, 108, 117, 117, 124, 129, 148, 158, 161, 169, 184, 189, 190, 199, 220, 230, 242, 246, 255, 278, 283, 290, 307, 316, 353, 362, 438, 502, 518, 536, 616, 621, 663, 665, 678, 685, 734, 740]}}, "density_of_states": {"bin_width_cm-1": 40, "percent_of_modes": [3, 11, 10, 9, 10, 10, 8, 7, 1, 3, 0, 2, 4, 2, 3, 2, 5, 3, 4]}, "mean_frequency_cm-1": 295, "mean_frequency_by_element_cm-1": {"Cr": 239, "Ta": 175, "F": 319}, "debye_temperature_of_the_mean_frequency_K": 565, "widest_gap_cm-1": 53, "branch_groups": [{"branches": 31, "range_cm-1": [0, 316], "kinetic_energy_percent": {"F": 77, "Ta": 16}}, {"branches": 2, "range_cm-1": [348, 384], "kinetic_energy_percent": {"F": 59, "Cr": 35}}, {"branches": 1, "range_cm-1": [437, 483], "kinetic_energy_percent": {"F": 96}}, {"branches": 5, "range_cm-1": [500, 646], "kinetic_energy_percent": {"F": 90}}, {"branches": 6, "range_cm-1": [657, 740], "kinetic_energy_percent": {"F": 92}}], "zero_point_energy_meV_per_atom": 54.8, "vibrational_free_energy_meV_per_atom": {"50 K": 54, "100 K": 51, "200 K": 36, "298 K": 13, "600 K": -97, "1000 K": -298}, "vibrational_entropy_J_per_K_mol_atoms": {"50 K": 3.4, "100 K": 9.1, "200 K": 19.0, "298 K": 26.5, "600 K": 42.0, "1000 K": 54.3}, "isochoric_heat_capacity_J_per_K_mol_atoms": {"50 K": 5.5, "100 K": 11.2, "200 K": 17.3, "298 K": 20.3, "600 K": 23.5, "1000 K": 24.4}, "isochoric_specific_heat_at_298_K_J_per_g_K": 0.475, "mean_on_site_force_constant_N_per_m": {"Cr": 225, "Ta": 747, "F": 166}, "rms_displacement_along_one_axis_at_298_K_Å": null, "rms_displacement_along_one_axis_at_0_K_Å": null, "rms_displacement_by_axis_at_298_K_Å": null}, "ground_state": {"method": "r²SCAN+U+rVV10", "program": "dft", "energy_above_hull_meV_per_atom": 0, "magnetic_order": "ferromagnetic", "kind_of_order_is_decided_in_this_method": false}, "notes_on_the_results": {"notes": ["No mode is imaginary at the wavevectors that were calculated. Between them the interpolation dips to 19i cm⁻¹ in a few modes, which is probably its own error. Calculated directly at q = (1/5, 0, 1/5), where it gave 15i, the lowest mode is 20 cm⁻¹. The interpolation dips at q = (−1/8, 1/8, 1/4) too, where there is no direct result.", "The zone's boundary is listed only where a wave doubles the cell. The softest mode there has 55% of its kinetic energy on Ta and 35% on F, and moves the atoms mostly along b.", "The displacements are unsettled and may be far off, and the sums at 50 to 200 K are less sure than the rest, since they rest on the longest waves, which the interpolation makes too soft.", "The forces are those of its calculated ferromagnetic order at 0 K.", "The remaining notes are on the crystal's structure and ground state.", "The lowest calculated mixture of competing phases rests on the fitted energy of Cr, with which that metal's compounds are usually off by 0.1 eV for each of its atoms, and seldom by over 0.3. Alloys and other metal-rich compounds of Cr are left out in r²SCAN+U+rVV10, and one of them might lower the mixture.", "The magnetic order is undecided, since the lowest states are too close to rank with confidence."]}, "run_times": {"this_property": ["r²SCAN+U+rVV10 single point, 241 runs (spin-polarised): from 20 s (15 atoms, 144 k-points) to 2.9 min (75 atoms, 24 k-points) on 16 vCPUs, summing to 4.0 h.", "PBEsol+U single point, 4 runs (15 atoms, spin-polarised): from 12 s (24 k-points, light settings) to 22 s (60 k-points) on 4 vCPUs (AMD EPYC), summing to 65 s.", "PBEsol+U search for the lowest filling of the orbitals, 2 runs (15 atoms, spin-polarised, light settings): 8 s (12 k-points) and 13 s (18 k-points) on 4 vCPUs (AMD EPYC).", "PBEsol+U relaxation, 3 runs (15 atoms, spin-polarised): from 15 s (48 k-points, 2 steps) to 32 s (60 k-points, 12 steps) on 16 vCPUs (AMD EPYC), summing to 78 s.", "PBEsol+U single point with band energies, 2 runs (15 atoms, 168 k-points, spin-polarised): 24 s (bands at 133 k-points) and 30 s (bands at 59 k-points) on 16 vCPUs (AMD EPYC).", "PBEsol+U DFPT permittivity and Born charges with their ground state (15 atoms, 75 k-points, further k-points of its own for the field's response, spin-polarised): 40 s on 16 vCPUs (AMD EPYC).", "phonopy, phonon spectrum and thermal properties from given force constants (15 atoms): 7 s on 4 vCPUs (AMD EPYC).", "phonopy, phonon density of states from given force constants (15 atoms): 3 s on 4 vCPUs (AMD EPYC).", "phonopy, phonon dispersion from given force constants (15 atoms): 1 s on 4 vCPUs (AMD EPYC).", "Together these used 64 vCPU-hours."]}}